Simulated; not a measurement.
{"formula": "La2Zn7In", "space_group": "P-4m2", "property": "optical response and colour of a metal", "method": {"name": "r²SCAN", "program": "dft", "known_error": "In our tests on 21 metals, its reflectance near 633 nm missed the measured one by 4 percentage points in the median, but by 19 to 28 in copper, TiN and AuAl₂, and in an earlier test by 38 in VN."}, "notes": ["The spectrum is that of independent particles, without local fields or spin–orbit coupling. The free electrons' damping isn't calculated, but taken as 0.1 eV. The transitions between bands are smeared by 0.1 eV, and their lifetimes, which would smooth peaks and dips, are left out.", "A reflectance is a flat surface's at normal incidence, and the colour is that of its mirror reflection in daylight. They and ε are means over polarisations. The film is free-standing and has that mean ε, and the sunlight is AM1.5G. The sphere is far smaller than the wavelength, and a value for a range is a mean over photon energy.", "r²SCAN misplaces the f levels of La, so the transitions from or to them are unreliable.", "The lowest plasmon is taken as the first energy at which ε₁ rises through zero with an ε₂ under 2, or under 5 if that zero is sharp. The strongest peak of energy loss can lie far higher. Over 8 eV ε₁ often grazes zero, so the plasmon can be many eV wide, and another zero could have counted. Its energy hasn't been tested against measurement."], "values": {"unscreened_plasma_energy_of_free_electrons_eV": 4.63, "least_unscreened_plasma_energy_over_polarisations_eV": 3.91, "polarisation_of_plasmon_and_onset": "across c", "lowest_plasmon_eV": 12.43, "interband_onset_eV": null, "reflectance_percent": {"450 nm": 53, "550 nm": 54, "633 nm": 55, "650 nm": 54}, "permittivity_at_633_nm": {"ε1": -2.2, "ε2": 19}, "interband_ε2": {"0.5 eV": 58, "0.75 eV": 43, "1 eV": 28, "1.25 eV": 23, "1.5 eV": 16, "2 eV": 19, "3 eV": 11, "5 eV": 7.9}, "plasmonic_quality_−ε1/ε2_at_633_nm": 0.11, "colour_CIELAB": {"L*": 79, "a*": -2, "b*": 3, "C*": 3}, "sunlight_absorbed_by_an_opaque_piece_percent": 38, "daylight_through_a_10_nm_film_percent": 25, "width_of_hyperbolic_range_eV": 0.0, "absorption_of_a_small_sphere_in_water_um2_per_um3": {"400 to 700 nm": 19, "700 to 1350 nm": 6.3}, "mean_interband_ε2_from_800_to_2500_nm": 32}, "structure": {"cell": {"a": 4.361, "c": 10.607}, "sites": [["La", "2g", 0, 0.5, 0.2388], ["Zn", "1a", 0, 0, 0], ["Zn", "1b", 0.5, 0.5, 0], ["Zn", "1c", 0.5, 0.5, 0.5], ["Zn", "2g", 0, 0.5, 0.6457], ["Zn", "2g", 0, 0.5, 0.8773], ["In", "1d", 0, 0, 0.5]], "relaxed_in": "r²SCAN", "starting_structure": "a calculated one from the Alexandria database"}, "ground_state": {"method": "r²SCAN", "program": "dft", "energy_above_hull_meV_per_atom": 7, "magnetic_order": "none"}, "notes_on_the_results": {"notes": ["The free electrons' plasma energy is 4.63 eV (4.9 across c and 3.9 along c). The plasmon is given for light polarised across c, where the crystal conducts best. That polarisation's ε₁ first rises through zero at 3.25 eV, but with an ε₂ of 10 that is too damped to count as a plasmon. The lowest zero that is sharp, or has little loss, is the plasmon at 12.43 eV.", "Up to 8 eV, the mean ε₂ of the transitions between bands has a local peak of 13 at 3.9 eV. For light polarised across c, the ε₂ of the transitions between bands is already over 1 at 0.3 eV, the lowest energy that is looked at, so no onset is given. A clear window, in which it stays under 1 just above the plasmon, is looked for only where the plasmon lies under 5 eV.", "At 633 nm, depending on the polarisation, it reflects 57% across c and 50% along c, a contrast of 7 points.", "The absorption of a small sphere of it in water has no strong, clear peak between 0.5 and 5 eV, but rises to 64 μm² per μm³ by 5 eV. The sphere's plasmon needs ε₁ near −3.5 and a small ε₂.", "From 3.25 eV to 3.79 eV, ε₁ is negative for one polarisation and positive for another, and that is the widest of several such stretches. But to count as hyperbolic it has to be larger in size than ε₂ in both, and no such range is 0.05 eV wide. Within that stretch it comes nearest at 3.64 eV, where ε is 1.1 + 12i across c and −1.6 + 10i along c."]}, "run_times": {"this_property": ["r²SCAN single point with independent-particle optics (10 atoms, 294 k-points, 147-point k-mesh for the optics, 145 bands, k·p interpolation between the k-points): 90 s on 4 vCPUs (AMD EPYC)."]}}